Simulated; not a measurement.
{"formula": "In2VF4", "space_group": "I4/mmm", "property": "refractive index and optical absorption", "method": {"name": "r²SCAN+U by independent particles, moved to HSE06's gap, without excitons, local fields, phonons or spin–orbit coupling", "program": "dft", "known_error": "We have no test on magnets, and in our tests on 54 other crystals with direct gaps over 1.2 eV, it missed the refractive index measured below the gap by 3% on average."}, "notes": ["Spin–orbit coupling, which is left out, may change the gap and this spectrum.", "HSE06 can hold up moments and open a false gap in a compound that is really a metal, as many with one d electron or a mixed valence are.", "The onsets share the error of HSE06's gap. In our tests on 44 magnetic insulators of 3d metals, HSE06 missed the measured gap, mostly an edge of absorption, by 0.7 eV on average, and was usually too wide.", "The remaining notes are on the crystal's structure and ground state.", "In our tests on five chlorides and bromides, the gap in r²SCAN with a U was up to 1.5 eV too narrow. We have tested no fluoride, whose gap may be several eV too narrow.", "r²SCAN+U can choose the wrong magnetic order, or give one to a crystal that really has none."], "caution": "Some of these results are doubtful; see the notes after them.", "structure": {"cell": {"a": 4.139, "c": 13.798}, "sites": [["In", "4e", 0, 0, 0.3476], ["V", "2a", 0, 0, 0], ["F", "4c", 0, 0.5, 0], ["F", "4e", 0, 0, 0.1506]], "relaxed_in": "r²SCAN+U (U = 1 eV on V)", "starting_structure": "a calculated one from the Alexandria database"}, "values": {"refractive_index_at_long_wavelengths": 2.05, "electronic_permittivity": 4.2, "refractive_index_at_589_nm": 2.18, "refractive_index_at_589_nm_by_polarisation": {"across c": 2.18, "along c": 2.2}, "birefringence_at_long_wavelengths": 0.012, "birefringence_at_589_nm": 0.017, "abbe_number": null, "onset_of_direct_absorption_at_1_per_μm_eV": 1.98, "onset_above_band_gap_eV": 0.55, "onset_of_direct_absorption_at_10_per_μm_eV": 3.8, "direct_absorption_at_589_nm_per_μm": 1.4, "efficiency_of_an_ideal_solar_cell_0.5_μm_thick_by_direct_absorption_percent": 19.6}, "ground_state": {"method": "r²SCAN+U", "program": "dft", "energy_above_hull_meV_per_atom": 121, "magnetic_order": "antiferromagnetic"}, "notes_on_the_results": {"notes": ["Every transition is moved up by 0.76 eV, which makes the least direct gap 1.47 eV, as in HSE06. The band gap in HSE06 is 1.44 eV, and without phonons nothing is absorbed between the two.", "The transition across r²SCAN+U's least direct gap is weak: its Kane energy 2|p|²/m is 0.02 eV, as a mean over polarisations (0.00 across c and 0.05 along c). That is summed over the 3 transitions within about 0.03 eV of the lowest. The first transition at that point whose mean Kane energy is 1 eV or more lies 2.25 eV higher.", "Direct absorption that is under 1 per μm, but can still matter in a thick piece, begins at the least direct gap of 1.47 eV.", "Some polarisation reaches 1 per μm at 1.54 eV, and at 2.12 eV all of them do, a spread of 0.58 eV. By axis, it is first reached at 2.12 eV across c and 1.54 eV along c.", "Up to 8 eV, the mean ε₂, smoothed by 0.1 eV, has peaks of 0.60 at 2.5 eV, 8.2 at 5.0 eV and 4.1 at 7.7 eV.", "Light of 589 nm lies above the direct gap, so the index there is the real part of a complex one, which we haven't tested and which can change fast with the wavelength. The mean index rises by 0.0127 from 656 to 486 nm, for an Abbe number of 93.3, which doesn't count, since the crystal absorbs at or near those wavelengths.", "Sunlight (AM1.5G) offers 31.4 mA/cm² above the band gap of 1.44 eV, of which a film 500 nm thick on a mirror, with no reflection at its front, absorbs 18.9. With only the radiative loss of a perfect absorber with that gap, a film's efficiency would be 19.6%. That is as uncertain as the absorption near the edge.", "The shift exceeds the gap that it corrects, so the strength of the absorption near the edge is uncertain. Where that absorption is strong, the index is uncertain too, even at long wavelengths. In a magnet one shift for all transitions is crude, and those within an ion's own shell, which colour many such crystals, are missing."]}, "run_times": {"this_property": ["HSE06 single point with band energies (14 atoms, 36 k-points, bands at 5 k-points, spin-polarised): 36 s on 16 vCPUs (AMD EPYC).", "r²SCAN+U single point with independent-particle optics (14 atoms, 200 k-points, 100-point k-mesh for the optics, 126 bands, k·p interpolation between the k-points, spin-polarised): 41 s on 16 vCPUs (AMD EPYC).", "r²SCAN+U single point with independent-particle optics (14 atoms, 200 k-points, 1 k-point for the optics, 30 empty bands, spin-polarised): 37 s on 16 vCPUs (AMD EPYC).", "Together these used 30 vCPU-minutes."]}}